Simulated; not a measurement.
{"formula": "VPt6Al", "space_group": "P4/mmm", "property": "phonon-limited electrical resistivity", "method": {"name": "An attempt at harmonic phonons and their coupling to each spin's electrons by linear response in PBEsol, without spin–orbit coupling, and then at the Boltzmann equation with the spins held as they came out, whose result our own script scales to the converged plasma energies", "program": "dft"}, "notes": ["Magnons and disorder of the spins are left out. They add to the resistivity and mix the two spins' currents, the more so the nearer the ordering temperature is, which isn't calculated here. Spin–orbit coupling, which mixes the spins, is left out too, and may matter with Pt.", "These numbers are for spins that are held in order, which can itself make directions differ. If the real crystal orders only below 300 K, or not at all, then at 300 K its current isn't polarised, and any disordered moments may scatter more than the phonons do.", "It's in PBEsol since we don't run r²SCAN's linear response on magnets.", "The remaining notes are on the crystal's structure and ground state.", "r²SCAN can give a metal moments that are too large, or that the real one lacks, and can choose the wrong order."], "caution": "Some of these results are doubtful; see the notes after them.", "structure": {"cell": {"a": 3.891, "c": 7.789}, "sites": [["V", "1a", 0, 0, 0], ["Pt", "1c", 0.5, 0.5, 0], ["Pt", "1d", 0.5, 0.5, 0.5], ["Pt", "4i", 0, 0.5, 0.2476], ["Al", "1b", 0, 0, 0.5]], "relaxed_in": "r²SCAN", "starting_structure": "a calculated one from the Alexandria database"}, "values": {"resistivity_300K_microohm_cm": null}, "ground_state": {"method": "r²SCAN", "program": "dft", "energy_above_hull_meV_per_atom": 0, "magnetic_order": "antiferromagnetic"}, "notes_on_the_results": {"notes": ["No value is given. PBEsol loses or turns 41% of its moments, so the response would be of another state than the ground state's. Either state may be the real one.", "The run's numbers follow all the same. They may be far off.", "The DFT code relaxed the crystal again in PBEsol, starting from the ground state's magnetic order, where its volume is 1.6% smaller. The moments within its atoms' spheres are 42% below the ground state's. Linear response gave its harmonic phonons and their coupling to each spin's electrons, on a mesh that stands for a supercell 12 Å wide.", "With the spins held as they came out, the Boltzmann equation gives a perfect crystal 36.0 μΩ cm from phonons at 300 K, as the inverse of its mean conductivity. It is 28.9 in the plane of a and b, and 70.5 along c. The mean free path, weighted by the current, is 5.13 nm.", "Carriers, in PBEsol: those of each spin have a plasma energy of 2.22 eV and 0.32 states per eV per atom, with λ = 0.30 and λ_tr = 0.33. λ_tr counts each collision by how much it turns the current.", "The two spins conduct alike along every direction, so the current isn't polarised.", "By Drude's formula, the resistivity is scaled from the plasma energies on the Fermi surface's mesh to the converged ones. On half as many points along each axis of that mesh, it differs by up to 5%. For any spin that carries much of the current, the full mesh's density of states is within 3% of the converged one. The phonons' own mesh wasn't refined. The phonons were calculated directly at none of the wavevectors that would double the magnetic cell, so an instability there could be missed."], "on_the_method": {"known_error": "It leaves out magnons and disorder of the spins, and in our tests it gave 0.24 to 0.79 times the measured resistivities of seven magnets that are ordered at 300 K, and Fe's current a polarisation of 21%, against 77% measured in a film (arXiv:2412.20531). Those runs had passed the checks that this one failed."}}, "run_times": {"this_property": ["PBEsol single point (16 atoms, 32 k-points, spin-polarised): 13 s on 4 vCPUs (Intel Xeon).", "PBEsol single point (16 atoms, 392 k-points, spin-polarised): 18 s on 16 vCPUs (Intel Xeon).", "PBEsol relaxation (16 atoms, 196 k-points, spin-polarised, 5 steps): 18 s on 16 vCPUs (Intel Xeon).", "PBEsol DFPT electron–phonon coupling with its ground state and Boltzmann resistivity (16 atoms, 243 k-points, 9-point q-mesh, 4,608-point fine k- and q-mesh, spin-polarised): 75 min on 60 vCPUs (Intel Xeon).", "Together these used 75 vCPU-hours."]}}